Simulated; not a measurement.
{"formula": "Na2PaU2Se6", "space_group": "C2/m", "property": "band gap", "method": {"name": "HSE06, without phonons or spin–orbit coupling", "program": "dft", "known_error": "We have no test on such magnets, and in our tests on four magnetic dioxides of actinides HSE06 missed the measured gap by 0.3 eV on average."}, "notes": ["The least direct gap is taken within one spin.", "HSE06 with spin–orbit coupling isn't set up here for magnets.", "Spin–orbit coupling, which is left out, splits a partly filled f shell, and may change this gap markedly.", "Coordinates of k are in the reciprocal axes of the conventional cell.", "The remaining notes are on the crystal's structure and ground state.", "Few compounds of Pa have been made, so a missing competing phase is likelier than usual.", "A partly filled 5f shell has several states in r²SCAN, and a calculation can end in one that is up to 0.1 eV per atom above the lowest, with another gap and another ranking of the magnetic orders.", "The ground state's moments on protactinium and uranium are the spins alone, without the orbital moments that spin–orbit coupling brings. The real moments on protactinium and uranium, and their order, may be quite different, or they may vanish.", "r²SCAN puts the filled 5f levels of protactinium and uranium too high and the empty ones too low, so the real gap may be much wider than r²SCAN's.", "The ground state's two gaps alone don't show whether spin–orbit coupling has inverted the bands.", "r²SCAN+rVV10 can choose the wrong magnetic order, or give one to a crystal that really has none."], "caution": "The crystal's structure or ground state is in some doubt; see the notes after the results.", "values": {"band_gap_eV": 0.81, "gap_type": "indirect", "valence_top_at": "zone-boundary point k = (0, 1, 0.5)", "conduction_bottom_at": "zone-boundary point k = (0, 1, 0)", "least_direct_gap_eV": 0.85, "least_direct_gap_at": "zone-boundary point k = (0, 1, 0)", "band_gap_with_spin_orbit_eV": null}, "structure": {"cell": {"a": 7.275, "b": 12.532, "c": 7.298, "beta": 109.32}, "sites": [["Na", "4g", 0, 0.1686, 0], ["Pa", "2c", 0, 0, 0.5], ["U", "4h", 0, 0.335, 0.5], ["Se", "4i", 0.2456, 0, 0.2625], ["Se", "8j", 0.2415, 0.1647, 0.7359]], "relaxed_in": "r²SCAN+rVV10", "starting_structure": "a calculated one from the Alexandria database"}, "ground_state": {"method": "r²SCAN+rVV10", "program": "dft", "energy_above_hull_meV_per_atom": 50, "band_gap_eV": 0.26, "band_gap_with_spin_orbit_eV": 0.07, "magnetic_order": "ferromagnetic", "kind_of_order_is_decided_in_this_method": false}, "notes_on_the_results": {"notes": ["Both edges belong to the majority spin.", "The remaining notes are on the crystal's structure and ground state.", "The magnetic order is undecided, since the lowest states are too close to rank with confidence.", "The gap depends on the order: in r²SCAN+rVV10 and on the same k-points, another state, with opposed spins and no net moment, has a gap that is 0.13 eV wider."]}, "run_times": {"this_property": ["HSE06 single point with band energies, 3 runs (11 atoms, 3×3×3 k-mesh, bands at 5 k-points, spin-polarised): 3.6 to 16 min each on 16 vCPUs, summing to 31 min.", "PBEsol+U single point, 2 runs (11 atoms, 8 k-points, spin-polarised): 32 s to 2.0 min each on 4 vCPUs (Intel Xeon).", "PBEsol+U search for the lowest filling of the orbitals (11 atoms, 8 k-points, spin-polarised, light settings): 49 s on 4 vCPUs (Intel Xeon).", "Together these used 8.4 vCPU-hours."]}}